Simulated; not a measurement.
{"formula": "HgTe", "space_group": "Pnma", "property": "band gap", "method": {"name": "HSE06, without phonons or spin–orbit coupling, but for the values that name the coupling", "program": "dft", "known_error": "In our tests on 27 semiconductors to which it gave under 1 eV, HSE06 missed the measured gap by 0.2 eV on average."}, "notes": ["HSE06's band edges were sought on its k-mesh, at points where the ground state's bands lie at or near their edges, and where its own levels pointed to a narrower gap. So a place that symmetry doesn't fix is usually taken from those bands, and is only rough.", "The change that spin–orbit coupling makes to the gap is from HSE06 made self-consistent with it.", "In our tests on 16 gaps under 4 eV, HSE06 with the coupling was 0.2 eV narrower than measured on average, and it can be 1 eV narrower in an ionic crystal.", "Coordinates of k are in the reciprocal axes of the conventional cell."], "values": {"band_gap_eV": 0.79, "gap_type": "indirect", "valence_top_at": "Γ", "conduction_bottom_at": "near k = (0, 0, 0.43)", "least_direct_gap_eV": 0.99, "least_direct_gap_at": "Γ", "band_gap_with_spin_orbit_eV": 0.64, "least_direct_gap_with_spin_orbit_eV": 0.84}, "measured": ["Measured on HgTe (F-43m): band gap 0.0 eV (300 K).", "Measured on HgTe (F-43m): band gap 0 eV (a semimetal, at an unstated temperature)."], "structure": {"cell": {"a": 9.196, "b": 4.506, "c": 6.363}, "sites": [["Hg", "4c", 0.2028, 0.25, 0.0775], ["Te", "4c", 0.4152, 0.25, 0.7721]], "relaxed_in": "r²SCAN+rVV10", "starting_structure": "a calculated one from the Alexandria database"}, "ground_state": {"method": "r²SCAN+rVV10", "program": "dft", "energy_above_hull_meV_per_atom": 20, "band_gap_eV": 0.41, "band_gap_with_spin_orbit_eV": 0.3, "magnetic_order": "none"}, "notes_on_the_results": {"notes": ["The remaining notes are on the crystal's structure and ground state.", "The crystal lies 20 meV per atom above another structure of this formula, a measured one (COD 1537778) in space group F-43m."]}, "run_times": {"this_property": ["HSE06 single point with band energies, 2 runs (8 atoms): 9 s (18 k-points, bands at 1 k-point) and 22 s (72 k-points, bands at 3 k-points) on 16 vCPUs (AMD EPYC).", "HSE06+SOC single point with band energies (8 atoms, 18 k-points, bands at 1 k-point): 54 s on 16 vCPUs (AMD EPYC).", "Together these used 23 vCPU-minutes."]}}